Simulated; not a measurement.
{"formula": "Ba2O", "space_group": "P4/nmm", "property": "surface energy and work function", "of": {"face": "(0 0 1)", "termination": "Ba, with O at 2.44 Å beneath it as cut"}, "method": {"name": "r²SCAN+rVV10 on a slab", "program": "dft", "known_error": "In our r²SCAN tests, work functions were 0.2 eV too low on average and up to 0.7 (37 faces of 16 crystals), and five elements' mean surface energies within 21% of measurement; compounds' are untested."}, "notes": ["The surface stress is rough: in our test on one face of a metal, it went from 0.8 to 1.9 N/m with the mesh and the thickness.", "Layers, chains or molecules can stay where the learned potential left them, with forces under the limit, so the outer atoms' moves are unsure.", "The cut breaks no bond between nearest neighbours.", "The slab is bare and stoichiometric. A learned potential (PET-OMat) chose its cut and starting positions, from which r²SCAN+rVV10 relaxed it. A reconstruction may have been missed, and no other thickness was tried."], "caution": "Some of these results are doubtful; see the notes after them.", "structure": {"origin_choice": 2, "cell": {"a": 5.083, "c": 9.49}, "sites": [["Ba", "2a", 0.75, 0.25, 0], ["Ba", "2c", 0.25, 0.25, 0.3463], ["O", "2c", 0.25, 0.25, 0.0896]], "relaxed_in": "r²SCAN+rVV10", "starting_structure": "a calculated one from the Open Quantum Materials Database", "slab": {"atoms": 12, "thickness_A": 19.0, "surface_cell": {"a": 5.08, "b": 5.08, "gamma": 90.0}}}, "values": {"surface_energy_J_per_m2": 0.24, "cleavage_energy_meV_per_A2": 30.6, "work_function_eV": 2.13, "tensile_surface_stress_averaged_over_directions_N_per_m": 0.3, "outer_atoms_move_out_from_slab_middle_A": {"Ba": -0.06}}, "ground_state": {"method": "r²SCAN+rVV10", "program": "dft", "energy_above_hull_meV_per_atom": 52, "magnetic_order": "none"}, "notes_on_the_results": {"notes": ["Those differ slightly, which adds to the error of any difference between the runs, and can by itself fail a check.", "The slab has a gap of 0.12 eV, at whose middle the Fermi level is taken.", "The remaining notes are on the crystal's structure and ground state.", "Another structure of this formula, one from our own calculations in space group Ibam, lies 30 meV per atom below the crystal."]}, "run_times": {"this_property": ["The learned potential PET-OMat, first guess at the structure, which DFT may not use (6 atoms): 10 s on 4 vCPUs (AMD EPYC).", "The learned potential PET-OMat, screening and relaxations of candidate slabs, 3 runs (at most 112 atoms): from 24 s (1 face) to 3.3 min (13 faces) on 16 vCPUs, summing to 4.4 min.", "r²SCAN+rVV10 relaxation in a fixed cell, 4 runs (cell with vacuum): from 14 s (12 atoms, 64 k-points, 5 steps) to 99 s (36 atoms, 16 k-points, 5 steps) on 16 vCPUs (AMD EPYC), summing to 3.2 min.", "r²SCAN+rVV10 single point, 6 runs: from 9 s (12 atoms, 121 k-points, cell with vacuum) to 58 s (36 atoms, 33 k-points, cell with vacuum) on 16 vCPUs (AMD EPYC), summing to 2.4 min.", "r²SCAN+rVV10 single point (6 atoms, 847 k-points): 15 s on 4 vCPUs (AMD EPYC).", "r²SCAN+rVV10 single point with band energies (12 atoms, 121 k-points, bands at 17 k-points, cell with vacuum): 13 s on 16 vCPUs (AMD EPYC).", "r²SCAN+rVV10 single point (18 atoms, 66 k-points, cell with vacuum): 59 s on 16 vCPUs (AMD EPYC).", "Together these used 3.0 vCPU-hours.", "These runs were for 4 cuts of its faces together."]}}